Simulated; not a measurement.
{"formula": "AgCu2SnF8", "space_group": "C2/m", "property": "phonon spectrum", "method": {"name": "harmonic phonons by finite displacements in r²SCAN", "program": "Our DFT code for the forces and phonopy 4.13 for the interpolation, with our own scripts for the force constants and sums", "known_error": "In our tests of r²SCAN, 11 of 136 crystals with a measured structure had an imaginary mode, and in 7 crystals whose lowest mode was at 20i to 73i cm⁻¹, VASP's lay within 9 cm⁻¹ of it."}, "notes": ["The force constants are from frozen waves at 9 distinct wavevectors, on a superlattice that is at least 13 Å across.", "The electrons are smeared by 0.15 eV, which weakens any anomaly that comes from the Fermi surface.", "The zone's boundary is listed only where a wave doubles the cell.", "r²SCAN can invent an imaginary mode in a magnetic metal: in our test it gave a stable ferromagnet (hcp Co) a large one, in two programs.", "The k-points can move a metal's low modes far: in our tests a denser mesh raised one by half in one metal, and made a large imaginary one real in another.", "The spectrum is that of this magnetic state, and weak moments that the real metal lacks could hide an instability.", "A negative frequency is an imaginary one.", "Wavevectors q are in the reciprocal axes of the conventional cell.", "The values leave out spin–orbit coupling.", "The remaining notes are on the crystal's structure and ground state.", "Without a U, r²SCAN can turn an insulating oxide or halide with moments into a metal.", "r²SCAN can give a metal moments that are too large, or that the real one lacks, and can choose the wrong order."], "caution": "Some of these results are doubtful; see the notes after them.", "structure": {"cell": {"a": 7.096, "b": 6.8, "c": 7.127, "beta": 100.57}, "sites": [["Ag", "2a", 0, 0, 0], ["Cu", "4i", 0.4779, 0, 0.7753], ["Sn", "2c", 0, 0, 0.5], ["F", "4i", 0.2853, 0, 0.5341], ["F", "4i", 0.3205, 0, 0.005], ["F", "8j", 0.0176, 0.2029, 0.7016]], "relaxed_in": "r²SCAN", "starting_structure": "a calculated one from the Alexandria database"}, "values": {"has_imaginary_modes": null, "highest_frequency_cm-1": 538, "optical_frequencies_at_gamma_cm-1": [-7, 35, 38, 91, 94, 99, 115, 124, 127, 132, 135, 158, 166, 166, 176, 197, 209, 233, 237, 238, 251, 256, 267, 287, 309, 399, 432, 454, 457, 511, 525, 526, 529], "frequencies_at_zone_boundary_cm-1": {"q = (1, 0, 1/2)": [8, 24, 33, 38, 64, 87, 95, 98, 110, 117, 124, 124, 128, 138, 143, 147, 165, 188, 198, 204, 206, 239, 257, 261, 272, 273, 293, 304, 396, 436, 460, 465, 516, 518, 524, 528], "q = (1, 0, 0)": [17, 26, 30, 58, 61, 69, 69, 98, 105, 106, 116, 128, 135, 146, 148, 150, 184, 194, 201, 203, 209, 230, 234, 256, 266, 275, 301, 315, 404, 432, 458, 466, 513, 519, 522, 529], "q = (1/2, 1/2, 0)": [22, 32, 49, 51, 72, 82, 90, 96, 96, 111, 114, 120, 131, 141, 157, 163, 165, 169, 196, 200, 200, 237, 238, 250, 259, 272, 296, 327, 392, 434, 440, 465, 508, 525, 528, 533], "q = (0, 0, 1/2)": [24, 29, 31, 32, 33, 75, 91, 92, 99, 99, 108, 132, 137, 143, 153, 160, 169, 176, 193, 207, 233, 235, 245, 255, 256, 262, 292, 303, 390, 443, 449, 458, 512, 526, 528, 529], "q = (1/2, 1/2, 1/2)": [27, 41, 52, 71, 72, 74, 86, 96, 97, 100, 112, 124, 136, 140, 151, 157, 174, 178, 186, 197, 212, 225, 235, 252, 266, 278, 307, 316, 399, 424, 441, 465, 507, 525, 527, 538]}, "dispersion_cm-1": {"(ζ, 0, 0)": {"ζ = 0": [-7, 0, 0, 0, 35, 38, 91, 94, 99, 115, 124, 127, 132, 135, 158, 166, 166, 176, 197, 209, 233, 237, 238, 251, 256, 267, 287, 309, 399, 432, 454, 457, 511, 525, 527, 529], "ζ = 1/2*": [24, 27, 43, 44, 71, 72, 80, 86, 97, 109, 120, 126, 139, 141, 144, 166, 167, 183, 199, 204, 205, 221, 244, 252, 262, 268, 292, 325, 392, 440, 455, 458, 517, 525, 526, 528], "ζ = 1": [17, 26, 30, 58, 61, 69, 69, 98, 105, 106, 116, 128, 135, 146, 148, 150, 184, 194, 201, 203, 209, 230, 234, 256, 266, 275, 301, 315, 404, 432, 458, 466, 513, 519, 522, 529]}, "(0, ζ, 0)": {"ζ = 0": [-7, 0, 0, 0, 35, 38, 91, 94, 99, 115, 124, 127, 132, 135, 158, 166, 166, 176, 197, 209, 233, 237, 238, 251, 256, 267, 287, 309, 399, 432, 454, 457, 511, 525, 527, 529], "ζ = 1/12*": [-7, 2, 14, 16, 36, 38, 90, 94, 99, 114, 124, 127, 132, 135, 157, 166, 168, 175, 197, 208, 233, 237, 237, 249, 258, 269, 288, 310, 399, 432, 455, 455, 512, 526, 526, 529], "ζ = 1/2*": [13, 27, 35, 46, 63, 78, 79, 98, 104, 106, 116, 120, 137, 143, 153, 158, 167, 180, 199, 200, 224, 232, 239, 240, 266, 279, 295, 314, 401, 434, 436, 464, 513, 516, 526, 533], "ζ = 1": [17, 26, 30, 58, 61, 69, 69, 98, 105, 106, 116, 128, 135, 146, 148, 150, 184, 194, 201, 203, 209, 230, 234, 256, 266, 275, 301, 315, 404, 432, 458, 466, 513, 519, 522, 529]}, "(0, 0, ζ)": {"ζ = 0": [-7, 0, 0, 0, 35, 38, 91, 94, 99, 115, 124, 127, 132, 135, 158, 166, 166, 176, 197, 209, 233, 237, 238, 251, 256, 267, 287, 309, 399, 432, 454, 457, 511, 525, 527, 529], "ζ = 1/12*": [-9, 7, 11, 15, 35, 37, 91, 94, 99, 114, 122, 128, 133, 135, 157, 165, 166, 176, 197, 209, 233, 237, 238, 251, 256, 267, 288, 309, 398, 433, 454, 457, 511, 526, 526, 529], "ζ = 1/4*": [11, 19, 23, 34, 36, 47, 90, 92, 102, 107, 115, 131, 136, 139, 156, 163, 167, 176, 195, 208, 233, 237, 240, 252, 256, 266, 290, 307, 394, 438, 452, 458, 512, 526, 527, 529], "ζ = 1/2": [24, 29, 31, 32, 33, 75, 91, 92, 99, 99, 108, 132, 137, 143, 153, 160, 169, 176, 193, 207, 233, 235, 245, 255, 256, 262, 292, 303, 390, 443, 449, 458, 512, 526, 528, 529]}}, "density_of_states": {"bin_width_cm-1": 40, "percent_of_modes": [7, 10, 13, 13, 10, 8, 10, 5, 1, 2, 3, 5, 4, 8], "percent_imaginary": 0.1}, "mean_frequency_cm-1": null, "zero_point_energy_meV_per_atom": null, "vibrational_entropy_J_per_K_mol_atoms": null, "isochoric_heat_capacity_J_per_K_mol_atoms": null}, "ground_state": {"method": "r²SCAN", "program": "our DFT code", "energy_above_hull_meV_per_atom": 91, "magnetic_order": "ferromagnetic"}, "notes_on_the_results": {"notes": ["The k-mesh stands for a supercell 43 Å across, and not the 48 or more that we aim at in a metal, to keep within our limits on one calculation's memory and time. The softest waves were calculated again with more k-points. One more wave was calculated, where the interpolation was imaginary. One further wave was calculated apart, and the interpolation doesn't use it.", "It isn't settled whether any mode is imaginary. The lowest calculated mode is 8i cm⁻¹ at q = (0, 0, 1/8). That mode's stiffness is within the calculation's noise of zero. It has 61% of its kinetic energy on F, 16% on Cu and 13% on Sn. F moves furthest.", "The sums over the modes don't count as values, since they need every mode to be real, which is in doubt. With every imaginary mode taken as a real one of the same size, the sums over the zone give a mean frequency of 227 cm⁻¹, a zero-point energy of 42.1 meV per atom, and at 298 K an entropy of 31.5 and a heat capacity of 21.9 J/(K·mol of atoms). The lowest gap in the spectrum runs from 280 to 287 cm⁻¹.", "It's calculated as a metal, without LO–TO splitting, so if the real crystal has a gap, the top of each band of modes may be too low.", "The forces are those of its calculated ferromagnetic order at 0 K.", "The dispersion's lines are in the reciprocal axes of the conventional cell, and run from Γ up to the wave that doubles the primitive cell. A point with * is interpolated, which is least sure for the lowest branches, and can make a real mode imaginary. A mode with * that lies below the lowest calculated one may be the interpolation's own error. Here the interpolation may well make the lowest modes too soft.", "The remaining notes are on the crystal's structure and ground state.", "The ground state's Fermi level lies about 0.3 eV above a gap of about 0.6 eV, with 1 electron between them for every 12 atoms."]}, "run_times": {"this_property": ["Our DFT code, r²SCAN single point, 264 runs (spin-polarised): from 22 s (12 atoms, 384 k-points) to 23 min (96 atoms, 72 k-points) on 16 vCPUs, summing to 20 h.", "Our DFT code, r²SCAN single point, 16 runs (96 atoms, spin-polarised): from 4.5 min to 19 min (both of those: 100 k-points) on 32 vCPUs, summing to 2.4 h.", "phonopy, phonon spectrum and thermal properties from given force constants (12 atoms): 2 s on 4 vCPUs (AMD EPYC).", "phonopy, phonon density of states from given force constants (12 atoms): 1 s on 4 vCPUs (AMD EPYC).", "phonopy, phonon dispersion from given force constants (12 atoms): 2 s on 4 vCPUs (AMD EPYC).", "Together these used 389 vCPU-hours."]}}